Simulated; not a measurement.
{"formula": "CoNi5Al6", "space_group": "Cmmm", "property": "plasma frequency and Fermi velocity", "method": {"name": "r²SCAN", "program": "The DFT code and BoltzTraP2 26.3.1", "known_error": "In our tests on 28 metals, its plasma frequencies missed the measured ones by 13% in the median and were mostly too high, most of all in the magnets Fe and FeSn, at 1.7 and 2.6 times the measured."}, "notes": ["BoltzTraP2 interpolated the bands from 6072 irreducible k-points. The sums over the Fermi surface are at 300 K, without spin–orbit coupling. The plasma frequency is Drude's, unscreened. All electrons are taken to have one mean free path λ, which isn't calculated. Correlations that make electrons heavier are left out.", "These are the figures of the magnetic order that is given, and can change much with that order.", "The remaining notes are on the crystal's structure and ground state.", "r²SCAN puts the magnetic metals Cr, Fe and Co too low in energy beside many of their compounds, so one that has been made can seem unstable, most of all where that element is among its competing phases.", "r²SCAN can give a metal moments that are too large, or that the real one lacks, and can choose the wrong order."], "values": {"plasma_frequency_eV": 5.04, "rms_fermi_velocity_1e5_m_per_s": 5.73, "resistivity_times_mean_free_path_1e-16_ohm_m2": 12.0, "lowest_plasma_frequency_eV": 4.45, "highest_plasma_frequency_eV": 5.39, "resistivity_times_mean_free_path_along_best_axis_1e-16_ohm_m2": 10.4, "resistivity_times_mean_free_path_along_worst_axis_1e-16_ohm_m2": 15.7}, "structure": {"cell": {"a": 4.051, "b": 12.144, "c": 5.728}, "sites": [["Co", "2a", 0, 0, 0], ["Ni", "2d", 0, 0, 0.5], ["Ni", "4i", 0, 0.3329, 0], ["Ni", "4j", 0, 0.3321, 0.5], ["Al", "4l", 0, 0.5, 0.2498], ["Al", "8n", 0, 0.1662, 0.2498]], "relaxed_in": "r²SCAN", "starting_structure": "a calculated one from the Alexandria database"}, "ground_state": {"method": "r²SCAN", "program": "dft", "energy_above_hull_meV_per_atom": 4, "magnetic_order": "antiferromagnetic"}, "notes_on_the_results": {"notes": ["The plasma frequency is 5.39 eV along c, 5.22 along a and 4.45 along b, with a root mean square of 5.04. On their own k-mesh, these sums have 0.35 states per eV and atom at the Fermi level.", "The resistivity times λ is 10.4 × 10⁻¹⁶ Ω m² along c, 11.1 along a and 15.7 along b, with a harmonic mean of 12.0."]}, "run_times": {"this_property": ["r²SCAN single point with band energies, 45 runs (24 atoms, 288 k-points, spin-polarised): from 41 s (bands at 150 k-points) to 2.2 min (bands at 304 k-points) on 16 vCPUs, summing to 60 min.", "BoltzTraP2, band interpolation and Boltzmann transport, 5 runs (24 atoms): from 7 s (22 bands, 60 irreducible k-points) to 41 s (24 bands, 2,280 irreducible k-points) on 4 vCPUs (AMD EPYC), summing to 84 s.", "BoltzTraP2, band interpolation and Boltzmann transport (24 atoms, 24 bands, 6,072 irreducible k-points): 2.4 min on 32 vCPUs (AMD EPYC).", "Together these used 18 vCPU-hours."]}}